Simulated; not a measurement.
{"formula": "Na2ZrSiO5", "space_group": "P2_1/c", "property": "spin–orbit splittings at the band edges", "method": {"name": "r²SCAN with spin–orbit coupling", "program": "dft", "known_error": "In our tests on 11 semiconductors with no atom heavier than tellurium, r²SCAN's split-off energies were typically 5% under the measured ones (in Carrier and Wei, arXiv:cond-mat/0403409), while its gaps are usually too narrow, and its spin splittings have had only one test against measurement (Sakano et al., arXiv:1205.3005)."}, "notes": ["The bands, and so the gap, were made self-consistent with spin–orbit coupling, with no atom moved.", "The crystal has an inversion, which with time reversal keeps every level twofold, so no band's spins are split.", "Coordinates of k are in the reciprocal axes of the conventional cell.", "The remaining notes are on the crystal's structure and ground state.", "The gap in r²SCAN is typically 20 to 30% too narrow, by our tests."], "structure": {"cell": {"a": 13.918, "b": 5.462, "c": 13.692, "beta": 119.75}, "sites": [["Na", "4e", 0.0771, 0.234, 0.4294], ["Na", "4e", 0.1794, 0.7387, 0.8509], ["Na", "4e", 0.3198, 0.2448, 0.6702], ["Na", "4e", 0.4211, 0.7347, 0.8522], ["Zr", "4e", 0.0649, 0.2354, 0.6924], ["Zr", "4e", 0.435, 0.7379, 0.1279], ["Si", "4e", 0.1592, 0.7195, 0.592], ["Si", "4e", 0.3403, 0.223, 0.9319], ["O", "4e", 0.002, 0.5248, 0.7321], ["O", "4e", 0.0901, 0.6996, 0.9599], ["O", "4e", 0.123, 0.6028, 0.1633], ["O", "4e", 0.1348, 0.0699, 0.1047], ["O", "4e", 0.2091, 0.2229, 0.3483], ["O", "4e", 0.2918, 0.7513, 0.1416], ["O", "4e", 0.3579, 0.5674, 0.4684], ["O", "4e", 0.3824, 0.1005, 0.5407], ["O", "4e", 0.4104, 0.2124, 0.3687], ["O", "4e", 0.493, 0.0326, 0.2278]], "relaxed_in": "r²SCAN", "starting_structure": "a measured one from the Crystallography Open Database"}, "values": {"r²SCAN_gap_without_the_coupling_eV": 4.71, "r²SCAN_gap_with_the_coupling_eV": 4.71, "valence_top_at": "zone-boundary point k = (0.5, 0, 0)", "conduction_bottom_at": "Γ", "valence_spin_splitting_meV": 0, "valence_spin_splitting_coefficient_α_eV_Å": 0, "conduction_spin_splitting_meV": 0, "conduction_spin_splitting_coefficient_α_eV_Å": 0}, "ground_state": {"method": "r²SCAN", "program": "dft", "energy_above_hull_meV_per_atom": 0, "magnetic_order": "none"}, "notes_on_the_results": {"notes": ["Without the coupling, neither edge is a threefold level that lies clear of the other bands, so no split-off energy is given."]}, "run_times": {"this_property": ["r²SCAN+SOC single point with band energies (72 atoms, 15 k-points, with a search for the band edges over many further k-points): 63 s on 16 vCPUs (AMD EPYC)."]}}